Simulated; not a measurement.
{"formula": "AlZrSbO6", "space_group": "P4_2nm", "property": "infrared spectrum", "method": {"name": "r²SCAN, from the harmonic vibrations at Γ and the Born charges", "program": "dft", "known_error": "In our tests of r²SCAN on 200 measured infrared and Raman lines of 41 crystals, half of the frequencies were within 1.6% and nine in ten within 7%, soft ones worst, but no intensity was compared with a measurement."}, "notes": ["By symmetry, the optical modes are 3B1 + 9B2, seen in Raman spectra alone; 8A1 + 14E, seen in both Raman and infrared spectra; and 3A2, seen in neither.", "Only a few kinds of bond are examined in naming a mode's motion, so it may also stretch others.", "The lines are at their harmonic, transverse frequencies. Stability away from Γ wasn't calculated. Intensities are areas, averaged over directions and for a mole of the formula as it's written. A relative one has the largest as 100, and is null where symmetry forbids the line. Brackets give the direction of the field that is absorbed. Only the main shares of the kinetic energy are given.", "The values leave out spin–orbit coupling.", "The remaining notes are on the crystal's structure and ground state.", "The gap in r²SCAN is typically 20 to 30% too narrow, by our tests."], "caution": "Some of these results are doubtful; see the notes after them.", "values": {"infrared_active_lines": 22, "strongest_line_cm-1": 606, "its_intensity_km_per_mol": 1466, "total_intensity_km_per_mol": 9285, "highest_polar_longitudinal_frequency_cm-1": 808, "lines": [{"frequency_cm-1": 86, "symmetry": "E (⊥ c)", "relative_intensity": 4, "raman_active": true, "kinetic_energy": "Zr 64%, Sb 29%"}, {"frequency_cm-1": 140, "symmetry": "B1", "relative_intensity": null, "raman_active": true, "kinetic_energy": "O 100%"}, {"frequency_cm-1": 171, "symmetry": "E (⊥ c)", "relative_intensity": 5, "raman_active": true, "kinetic_energy": "Sb 47%, O 19%, Zr 17%"}, {"frequency_cm-1": 176, "symmetry": "B2", "relative_intensity": null, "raman_active": true, "kinetic_energy": "Sb 46%, Zr 38%"}, {"frequency_cm-1": 206, "symmetry": "E (⊥ c)", "relative_intensity": 23, "raman_active": true, "kinetic_energy": "Zr 49%, O 32%"}, {"frequency_cm-1": 220, "symmetry": "A2", "relative_intensity": null, "raman_active": false, "kinetic_energy": "O 100%"}, {"frequency_cm-1": 253, "symmetry": "A2", "relative_intensity": null, "raman_active": false, "kinetic_energy": "O 100%"}, {"frequency_cm-1": 263, "symmetry": "B2", "relative_intensity": null, "raman_active": true, "kinetic_energy": "Zr 43%, Sb 37%, O 19%"}, {"frequency_cm-1": 282, "symmetry": "E (⊥ c)", "relative_intensity": 29, "raman_active": true, "kinetic_energy": "O 50%, Sb 41%"}, {"frequency_cm-1": 291, "symmetry": "E (⊥ c)", "relative_intensity": 54, "raman_active": true, "kinetic_energy": "O 81%"}, {"frequency_cm-1": 296, "symmetry": "A1 (∥ c)", "relative_intensity": 24, "raman_active": true, "kinetic_energy": "Zr 67%, Sb 25%"}, {"frequency_cm-1": 320, "symmetry": "E (⊥ c)", "relative_intensity": 12, "raman_active": true, "kinetic_energy": "O 86%"}, {"frequency_cm-1": 343, "symmetry": "B1", "relative_intensity": null, "raman_active": true, "kinetic_energy": "O 100%"}, {"frequency_cm-1": 346, "symmetry": "E (⊥ c)", "relative_intensity": 65, "raman_active": true, "kinetic_energy": "Al 85%", "motion": "stretches Al–O"}, {"frequency_cm-1": 378, "symmetry": "E (⊥ c)", "relative_intensity": 16, "raman_active": true, "kinetic_energy": "Al 56%, O 24%"}, {"frequency_cm-1": 383, "symmetry": "B2", "relative_intensity": null, "raman_active": true, "kinetic_energy": "Al 61%, O 34%"}, {"frequency_cm-1": 403, "symmetry": "A1 (∥ c)", "relative_intensity": 91, "raman_active": true, "kinetic_energy": "O 48%, Sb 34%"}, {"frequency_cm-1": 409, "symmetry": "B1", "relative_intensity": null, "raman_active": true, "kinetic_energy": "O 100%"}, {"frequency_cm-1": 434, "symmetry": "A2", "relative_intensity": null, "raman_active": false, "kinetic_energy": "O 100%"}, {"frequency_cm-1": 442, "symmetry": "E (⊥ c)", "relative_intensity": 4, "raman_active": true, "kinetic_energy": "O 93%", "motion": "stretches Al–O"}, {"frequency_cm-1": 454, "symmetry": "A1 (∥ c)", "relative_intensity": 98, "raman_active": true, "kinetic_energy": "Al 76%, O 24%", "motion": "stretches Al–O"}, {"frequency_cm-1": 480, "symmetry": "E (⊥ c)", "relative_intensity": 6, "raman_active": true, "kinetic_energy": "O 91%"}, {"frequency_cm-1": 517, "symmetry": "E (⊥ c)", "relative_intensity": 44, "raman_active": true, "kinetic_energy": "O 93%"}, {"frequency_cm-1": 527, "symmetry": "B2", "relative_intensity": null, "raman_active": true, "kinetic_energy": "O 90%", "motion": "stretches Al–O"}, {"frequency_cm-1": 536, "symmetry": "B2", "relative_intensity": null, "raman_active": true, "kinetic_energy": "O 97%", "motion": "stretches Al–O and Sb–O"}, {"frequency_cm-1": 539, "symmetry": "A1 (∥ c)", "relative_intensity": 5, "raman_active": true, "kinetic_energy": "O 95%", "motion": "stretches Al–O and Sb–O"}, {"frequency_cm-1": 554, "symmetry": "E (⊥ c)", "relative_intensity": 0, "raman_active": true, "kinetic_energy": "O 98%", "motion": "stretches Sb–O"}, {"frequency_cm-1": 582, "symmetry": "E (⊥ c)", "relative_intensity": 45, "raman_active": true, "kinetic_energy": "O 91%", "motion": "stretches Sb–O"}, {"frequency_cm-1": 582, "symmetry": "A1 (∥ c)", "relative_intensity": 6, "raman_active": true, "kinetic_energy": "O 99%", "motion": "stretches Sb–O"}, {"frequency_cm-1": 606, "symmetry": "E (⊥ c)", "relative_intensity": 100, "raman_active": true, "kinetic_energy": "O 94%", "motion": "stretches Sb–O"}, {"frequency_cm-1": 638, "symmetry": "A1 (∥ c)", "relative_intensity": 0, "raman_active": true, "kinetic_energy": "O 100%"}, {"frequency_cm-1": 690, "symmetry": "B2", "relative_intensity": null, "raman_active": true, "kinetic_energy": "O 87%"}, {"frequency_cm-1": 704, "symmetry": "A1 (∥ c)", "relative_intensity": 0, "raman_active": true, "kinetic_energy": "O 99%", "motion": "stretches Sb–O"}, {"frequency_cm-1": 707, "symmetry": "B2", "relative_intensity": null, "raman_active": true, "kinetic_energy": "O 93%", "motion": "stretches Sb–O"}, {"frequency_cm-1": 720, "symmetry": "B2", "relative_intensity": null, "raman_active": true, "kinetic_energy": "O 72%, Al 23%"}, {"frequency_cm-1": 796, "symmetry": "A1 (∥ c)", "relative_intensity": 2, "raman_active": true, "kinetic_energy": "O 100%"}, {"frequency_cm-1": 815, "symmetry": "B2", "relative_intensity": null, "raman_active": true, "kinetic_energy": "O 99%", "motion": "stretches Sb–O"}]}, "structure": {"cell": {"a": 4.658, "c": 9.209}, "sites": [["Al", "2a", 0, 0, 0], ["Zr", "2a", 0, 0, 0.3315], ["Sb", "2a", 0, 0, 0.6663], ["O", "4c", 0.1839, 0.1839, 0.8373], ["O", "4c", 0.1973, 0.1973, 0.1557], ["O", "4c", 0.2049, 0.2049, 0.5073]], "relaxed_in": "r²SCAN", "starting_structure": "a calculated one from the Alexandria database"}, "ground_state": {"method": "r²SCAN", "program": "dft", "energy_above_hull_meV_per_atom": 60, "magnetic_order": "none"}, "notes_on_the_results": {"notes": ["The second strongest line, at 454 cm⁻¹, is 98% as strong as the strongest, so a small error could make them change places.", "The Born charges, as means over directions and each element's atoms, are 3.34 for Al, 5.50 for Zr, 4.92 for Sb and −2.29 for O. A line's dipole needn't follow from the mean Born charges, since their principal values run from −3.48 to −1.33 for O."]}, "run_times": {"this_property": ["r²SCAN DFPT Γ-point phonons, permittivity and Born charges with their ground state (18 atoms, 75 k-points, further k-points of its own for the field's response): 54 s on 16 vCPUs (Intel Xeon)."]}}